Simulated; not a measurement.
{"formula": "Y5Cu4Al", "space_group": "P4/mmm", "property": "relaxed structure and formation energy", "method": {"name": "r²SCAN", "program": "dft", "known_error": "On alloys and other crystals with few anions or none in our tests, it missed measured formation enthalpies by 0.05 eV per atom and volumes by 1.5% on average. Its competing phases and elements may have used any of our builds. Put on one zero, their energies agreed within 0.13 meV per atom in nine of ten, but about one magnetic run in fifty ended in another state."}, "notes": ["A learned potential took the relaxation's first steps, and DFT finished it. No distortion of lower symmetry was looked for, except any that an order of spins or orbitals brings, so the crystal may be unstable against one.", "The hull is built from a list of measured and predicted phases of these elements, in the same method. Most of those were relaxed by a learned potential and then loosely by DFT, which in a few left the potential's cell as it was.", "In our tests the cohesive energies of 22 transition metals missed by 0.4 eV per atom on average, and a compound carries its elements' errors in proportion.", "The states at the Fermi level are averaged over about 0.1 eV.", "A label such as Y1 counts that element's sites, in the structure's order.", "The formation energy is relative to hcp Y (ferromagnetic in r²SCAN, unlike the real metal; the moments lower that metal by about 40 meV per Y atom), fcc Cu and fcc Al.", "Our list of phases has no other structure of this formula, so none was compared."], "structure": {"cell": {"a": 3.474, "c": 17.68}, "sites": [["Y", "1a", 0, 0, 0], ["Y", "2g", 0, 0, 0.196], ["Y", "2g", 0, 0, 0.3912], ["Cu", "2h", 0.5, 0.5, 0.0965], ["Cu", "2h", 0.5, 0.5, 0.2953], ["Al", "1d", 0.5, 0.5, 0.5]], "relaxed_in": "r²SCAN", "before_relaxation": {"source": "a calculated one from the Alexandria database", "space_group": "P4/mmm", "cell": {"a": 3.484, "c": 17.801}, "sites": [["Y", "1a", 0, 0, 0], ["Y", "2g", 0, 0, 0.1964], ["Y", "2g", 0, 0, 0.3926], ["Cu", "2h", 0.5, 0.5, 0.097], ["Cu", "2h", 0.5, 0.5, 0.2958], ["Al", "1d", 0.5, 0.5, 0.5]]}}, "values": {"formation_energy_eV_per_atom": -0.265, "energy_above_hull_meV_per_atom": 28, "cohesive_energy_eV_per_atom": 4.24, "band_gap_eV": 0.0, "states_at_fermi_level_per_eV_per_atom": 0.63, "unenhanced_sommerfeld_coefficient_mJ_per_K2_per_mol_of_atoms": 1.48, "density_g_per_cm3": 5.65, "volume_Å3_per_atom": 21.34, "magnetic_order": "none", "dimensions_of_bonding": 3, "is_polar": false, "nearest_neighbours_Å": {"Y–Cu": 2.98, "Y–Al": 3.12}, "neighbours": {"Y1": "8 Cu at 2.99 Å and 6 Y (2 at 3.46 and 4 at 3.47 Å)", "Y2": "8 Cu at 3.02 Å and 6 Y (1 at 3.45, 1 at 3.46 and 4 at 3.47 Å)", "Y3": "4 Cu at 2.98 Å, 4 Al at 3.12 Å and 5 Y (1 at 3.45 and 4 at 3.47 Å)", "Cu1": "8 Y (4 at 2.99 and 4 at 3.02 Å) and 6 Cu (1 at 3.41, 4 at 3.47 and 1 at 3.52 Å)", "Cu2": "8 Y (4 at 2.98 and 4 at 3.02 Å) and 5 Cu (4 at 3.47 and 1 at 3.52 Å)", "Al": "8 Y at 3.12 Å"}, "shortest_distances_of_other_pairs_Å": {"Al–Al": 3.47, "Cu–Al": 3.62}, "lowest_mixture_of_other_formulas": [{"formula": "YCu", "space_group": "Pnma", "share_of_atoms": 0.733, "formation_energy_eV_per_atom": -0.242, "structure_is_from": "the Materials Project"}, {"formula": "Y3Al2", "space_group": "I4/mcm", "share_of_atoms": 0.167, "formation_energy_eV_per_atom": -0.4, "structure_is_by_analogy": true}, {"formula": "YCuAl", "space_group": "P-62m", "share_of_atoms": 0.1, "formation_energy_eV_per_atom": -0.483, "structure_is_from": "the Materials Project"}], "energy_above_that_mixture_meV_per_atom": 28}, "notes_on_the_results": {"notes": ["The relaxed crystal is itself among the listed phases, one from Alexandria.", "No lower state came from starting with parallel or opposed spins."]}, "run_times": {"relaxation_and_ground_state": ["The learned potential PET-MAD, first guess at the structure, which DFT may not use (10 atoms): 10 s on 4 vCPUs (AMD EPYC).", "r²SCAN single point, 12 runs: from 10 s (10 atoms, 162 k-points, light settings) to 46 s (20 atoms, 72 k-points, spin-polarised, light settings) on 4 vCPUs (AMD EPYC), summing to 4.4 min.", "r²SCAN single point (20 atoms, 81 k-points, spin-polarised, light settings): 10 s on 16 vCPUs (AMD EPYC).", "r²SCAN relaxation (10 atoms, 256 k-points, 4 steps): 12 s on 16 vCPUs (Intel Xeon).", "r²SCAN single point with band energies (10 atoms, 256 k-points, bands at 130 k-points): 10 s on 16 vCPUs (AMD EPYC).", "Together these used 27 vCPU-minutes."]}}